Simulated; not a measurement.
{"formula": "BaTiS3", "space_group": "Cc", "property": "Bader charges", "method": {"name": "r²SCAN, with Bader's analysis of the density", "program": "our DFT code", "known_error": "In our tests on over 100 crystals, our DFT code's and VASP's mean charges of an element differed by 0.01 e in the median, and by about 0.3 e at most, in perchlorates, where our DFT code's match a calculation with all the electrons."}, "notes": ["A Bader charge is not an oxidation state: in a salt it's usually smaller, and in an alloy it also counts how the atoms share the space.", "Our own script averages the atoms' charges, and gives any maximum of the density on a bond between two like atoms of a non-metal or metalloid to those atoms."], "values": {"mean_charges_e": {"Ba": 1.56, "Ti": 1.82, "S": -1.13}, "mean_basin_volumes_Å3": {"Ba": 26.6, "Ti": 8.8, "S": 27.7}}, "structure": {"cell": {"a": 6.837, "b": 11.795, "c": 5.933, "beta": 97.62}, "sites": [["Ba", "4a", 0, 0.1708, 0], ["Ti", "4a", 0.0072, 0.4777, 0.7136], ["S", "4a", 0.0043, 0.324, 0.4917], ["S", "4a", 0.2522, 0.4251, 0.0352], ["S", "4a", 0.2633, 0.0747, 0.4579]], "relaxed_in": "r²SCAN", "starting_structure": "a calculated one from the Alexandria database"}, "ground_state": {"method": "r²SCAN", "program": "our DFT code", "energy_above_hull_meV_per_atom": 0, "magnetic_order": "none"}, "notes_on_the_results": {"notes": ["The remaining notes are on the crystal's structure and ground state.", "At its size, the gap in r²SCAN is typically 20 to 40% too narrow, by our tests, and can be under half the real one."]}, "run_times": {"this_property": ["Our DFT code, r²SCAN single point with Bader charges (10 atoms, 160 k-points): 33 s on 4 vCPUs (AMD EPYC)."]}}